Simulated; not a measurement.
{"series": "Selective deposition: a molecule's loss from a layer of SiMe₃(OMe) [methoxytrimethylsilane] on each surface, by heat", "what_changes": "the surface", "about": "These values are gathered from the members' own records, and the series may have further members that aren't given here. A pair of members is compared in the methods that have both. The methods disagree on it if two put it in opposite orders, each by more than any stated margin, and it's otherwise too close to tell if one is within that margin. Signs are counted likewise. A percentage is null where the mean size is within the margin. Agreement between methods doesn't show that they're right.", "quantities": [{"quantity": "the energy of the fastest reaction's top, from the reactants, in eV", "methods_and_checks": ["Each member is the first loss from one small, full layer, of a molecule from its better-held half (or of the nearest pairs, for a disulfide). A molecule's going back as it came is left out of the losses by heat. Which sorts were searched depends on what lies near those molecules, such as a proton of the face's, so a difference between members may be their packings' doing. A lower path, or another reaction altogether, may exist. Plane-wave PAW DFT on slabs in the DFT code. Learned potentials proposed the structures, r²SCAN+rVV10 converged them, and any other method is a single point on those. Energies have no zero-point terms. The fastest of the searched reactions is taken for each member, by transition-state theory at 250 °C and 10 Pa, so its sort can change along the series. No rate can exceed the gas's collisions with a site. A star marks what is bound to the surface, and an amorphous face is one small patch, whose sites may not be typical. A product can fall back until its by-product leaves, or until a further step uses it up, which is assumed to take a second. An H atom that splits off an arriving molecule on a metal is assumed not to return. This method's transition states missed our check against measurements: r²SCAN+rVV10 put 18 of 19, mostly of small molecules on silicon and metals, lower against the gas than experiments do, and was off by 0.38 eV on average (76% of their mean size, or 3.7 decades in a rate at 250 °C), and rev-vdW-DF2 by 0.30 eV (59%). A second check judged r²SCAN+rVV10's mean errors by pass marks that we fixed beforehand. Its measurements are mostly of small molecules, and its desorptions mostly of weakly bound ones, near 200 K. The 55 free-energy barriers to desorption from metals were 22% off, mostly too high, which passes, but is no better than guessing one value for all (rev-vdW-DF2 was 30% off, mostly too low, and misses). Without Au and Ag r²SCAN+rVV10's error is 32%, which would miss. The 31 on bare oxides and graphite were 18% off, which passes (rev-vdW-DF2 was 29% off, and misses). The 20 prefactors of desorption were 1.5 decades off, mostly too high, which only just passes, but is no better than guessing one value for all. The 16 free-energy barriers to a first reaction on metals were 26% off, mostly too low, which misses (rev-vdW-DF2 was 26% off, mostly too low, and misses). The 14 free-energy barriers to a layer's decomposition on metals were 51% off, mostly too high, which misses, and is no better than guessing one value for all (rev-vdW-DF2 was 50% off, and misses). The worst was four times too high, in a perfect layer that left its fragments no free site, and 3 more layers gave no value. The 10 chances that a precursor reacts at a collision were 4.2 decades off, too high in 8, which misses, and is no better than guessing one value for all (rev-vdW-DF2 was 4.0 decades off, too high in 8, and misses). About half of those references are our estimates from the dose that saturates a face, whereas the calculation is for its best site. The 12 chances that H₂ or CH₄ reacts at a collision with a metal were 1.6 decades off, too high in 12, which passes (rev-vdW-DF2 was 1.0 decades off, too high in 10, and passes). The 43 full layers' densities were 27% off, which misses. On metals the outcome was right for 42 of 43 molecules that react on heating, and 18 of 27 that leave whole, which misses. Another 5 of its slowest cases hadn't ended. No rate was checked for a precursor of Mo, Ru or Hf, on a native oxide, or for any precursor on a layer. These are calculated steps on ideal slabs, and no forecast of whether or where a film grows, even where the methods agree. A rule that we built on such steps called 22 of 50 published cases of selective deposition rightly (44%), where always saying “no selectivity” gets 25."], "members": [{"member": "amorphous HfO₂ with 6.7 OH per nm²", "note": "C₃H₉OSi* + H* → C₃H₁₀OSi. In r²SCAN+rVV10 its products lie 1.48 eV above that top, which can matter more to its rate.", "r²SCAN+rVV10": 0.8, "rev-vdW-DF2": 0.73, "HSE06-D3(BJ)": 0.79, "ωB97M-V": 0.88}, {"member": "bare Mo(110)", "note": "C₄H₁₁OSi* → CH₃* + C₃H₈OSi*. Its cell is the wider one. In C₄H₁₁OSi* → CH₃* + C₃H₈OSi* nothing was followed to the gas. Its products lie where the path ended, which may be far above their lowest places. So the molecule may decompose nearly as fast as it crosses that top. Only the scission of one of each molecule's Si–C bonds was searched. Its other bonds may part far sooner. ", "rev-vdW-DF2": 0.72, "optB88-vdW": 0.93}, {"member": "bare Ru(0001)", "note": "C₄H₁₁OSi* → CH₂* + C₃H₉OSi*. Its top has no imaginary vibration among the atoms that were moved, so it's very flat, or needs more of the face to move. Its cell is the wider one. In C₄H₁₁OSi* → CH₂* + C₃H₉OSi* nothing was followed to the gas. Its products lie where the path ended, which may be far above their lowest places. So the molecule may decompose nearly as fast as it crosses that top. Of the layer's molecules, 2 broke further as it was packed. Only the others were tried, and the best held of those where the better-held half has none. Only the scission of one of each molecule's Si–C bonds was searched. Its other bonds may part far sooner.", "r²SCAN+rVV10": 0.18, "rev-vdW-DF2": 0.17, "optB88-vdW": 0.23}, {"member": "bare W(110)", "note": "C₄H₁₁OSi* → CH₃* + C₃H₈OSi*. Its cell is the wider one. In C₄H₁₁OSi* → CH₃* + C₃H₈OSi* nothing was followed to the gas. Its products were reached by no joined path, and may still lie far above their lowest places. So the molecule may decompose nearly as fast as it crosses that top. Of the layer's molecules, 1 broke further as it was packed. Only the others were tried, and the best held of those where the better-held half has none.", "rev-vdW-DF2": 1.06, "optB88-vdW": 1.11}]}, {"quantity": "the fastest reaction's effective free-energy barrier G at 250 °C, in eV, such that its rate for a site is (kT/h) exp(−G/kT)", "methods_and_checks": ["Each member is the first loss from one small, full layer, of a molecule from its better-held half (or of the nearest pairs, for a disulfide). A molecule's going back as it came is left out of the losses by heat. Which sorts were searched depends on what lies near those molecules, such as a proton of the face's, so a difference between members may be their packings' doing. A lower path, or another reaction altogether, may exist. Plane-wave PAW DFT on slabs in the DFT code. Learned potentials proposed the structures, r²SCAN+rVV10 converged them, and any other method is a single point on those. Energies have no zero-point terms. The fastest of the searched reactions is taken for each member, by transition-state theory at 250 °C and 10 Pa, so its sort can change along the series. No rate can exceed the gas's collisions with a site. A star marks what is bound to the surface, and an amorphous face is one small patch, whose sites may not be typical. A product can fall back until its by-product leaves, or until a further step uses it up, which is assumed to take a second. An H atom that splits off an arriving molecule on a metal is assumed not to return. This method's transition states missed our check against measurements: r²SCAN+rVV10 put 18 of 19, mostly of small molecules on silicon and metals, lower against the gas than experiments do, and was off by 0.38 eV on average (76% of their mean size, or 3.7 decades in a rate at 250 °C), and rev-vdW-DF2 by 0.30 eV (59%). A second check judged r²SCAN+rVV10's mean errors by pass marks that we fixed beforehand. Its measurements are mostly of small molecules, and its desorptions mostly of weakly bound ones, near 200 K. The 55 free-energy barriers to desorption from metals were 22% off, mostly too high, which passes, but is no better than guessing one value for all (rev-vdW-DF2 was 30% off, mostly too low, and misses). Without Au and Ag r²SCAN+rVV10's error is 32%, which would miss. The 31 on bare oxides and graphite were 18% off, which passes (rev-vdW-DF2 was 29% off, and misses). The 20 prefactors of desorption were 1.5 decades off, mostly too high, which only just passes, but is no better than guessing one value for all. The 16 free-energy barriers to a first reaction on metals were 26% off, mostly too low, which misses (rev-vdW-DF2 was 26% off, mostly too low, and misses). The 14 free-energy barriers to a layer's decomposition on metals were 51% off, mostly too high, which misses, and is no better than guessing one value for all (rev-vdW-DF2 was 50% off, and misses). The worst was four times too high, in a perfect layer that left its fragments no free site, and 3 more layers gave no value. The 10 chances that a precursor reacts at a collision were 4.2 decades off, too high in 8, which misses, and is no better than guessing one value for all (rev-vdW-DF2 was 4.0 decades off, too high in 8, and misses). About half of those references are our estimates from the dose that saturates a face, whereas the calculation is for its best site. The 12 chances that H₂ or CH₄ reacts at a collision with a metal were 1.6 decades off, too high in 12, which passes (rev-vdW-DF2 was 1.0 decades off, too high in 10, and passes). The 43 full layers' densities were 27% off, which misses. On metals the outcome was right for 42 of 43 molecules that react on heating, and 18 of 27 that leave whole, which misses. Another 5 of its slowest cases hadn't ended. No rate was checked for a precursor of Mo, Ru or Hf, on a native oxide, or for any precursor on a layer. These are calculated steps on ideal slabs, and no forecast of whether or where a film grows, even where the methods agree. A rule that we built on such steps called 22 of 50 published cases of selective deposition rightly (44%), where always saying “no selectivity” gets 25."], "members": [{"member": "amorphous HfO₂ with 6.7 OH per nm²", "note": "C₃H₉OSi* + H* → C₃H₁₀OSi. In r²SCAN+rVV10 its products lie 1.48 eV above that top, which can matter more to its rate. In r²SCAN+rVV10 that rate is 10^-2.9 s⁻¹.", "r²SCAN+rVV10": 1.65, "rev-vdW-DF2": 1.39, "optB88-vdW": 1.62, "HSE06-D3(BJ)": 1.68, "ωB97M-V": 1.73}, {"member": "bare Mo(110)", "note": "C₄H₁₁OSi* → CH₃* + C₃H₈OSi*. No value is given, since a reaction is crossed far faster than any lasts, so that the rate would rest on what happens next. Its cell is the wider one. In C₄H₁₁OSi* → CH₃* + C₃H₈OSi* nothing was followed to the gas. Its products lie where the path ended, which may be far above their lowest places. So the molecule may decompose nearly as fast as it crosses that top. Only the scission of one of each molecule's Si–C bonds was searched. Its other bonds may part far sooner. "}, {"member": "bare Ru(0001)", "note": "C₄H₁₁OSi* → CH₂* + C₃H₉OSi*. Its top has no imaginary vibration among the atoms that were moved, so it's very flat, or needs more of the face to move. No value is given, since a reaction is crossed far faster than any lasts, so that the rate would rest on what happens next. Its cell is the wider one. In C₄H₁₁OSi* → CH₂* + C₃H₉OSi* nothing was followed to the gas. Its products lie where the path ended, which may be far above their lowest places. So the molecule may decompose nearly as fast as it crosses that top. Of the layer's molecules, 2 broke further as it was packed. Only the others were tried, and the best held of those where the better-held half has none. Only the scission of one of each molecule's Si–C bonds was searched. Its other bonds may part far sooner."}, {"member": "bare W(110)", "note": "C₄H₁₁OSi* → CH₃* + C₃H₈OSi*. In r²SCAN+rVV10 that rate is 10^3.0 s⁻¹. Its cell is the wider one. In C₄H₁₁OSi* → CH₃* + C₃H₈OSi* nothing was followed to the gas. Its products were reached by no joined path, and may still lie far above their lowest places. So the molecule may decompose nearly as fast as it crosses that top. Of the layer's molecules, 1 broke further as it was packed. Only the others were tried, and the best held of those where the better-held half has none.", "rev-vdW-DF2": 0.98, "optB88-vdW": 1.03}]}]}